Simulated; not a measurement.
{"formula": "GeSi", "space_group": "F-43m", "property": "point defect", "of": {"defect": "La on Si's site"}, "method": {"name": "r²SCAN supercell at one k-point, searched from several starting structures in PBEsol, corrected for its size, and set against HSE06's band edges, with the energies from a larger supercell of 256 atoms", "program": "VASP 6.6.1, with our DFT code for the band edges and the permittivity, and pydefect 0.10.1 for the correction", "known_error": "This sort of defect wasn't checked systematically, but donors' levels deeper than 0.1 eV were 0.4 eV from measured ones on average, and anion vacancies' 0.6 eV; formation energies were 0.5 eV off for Schottky and Frenkel pairs, nearly all in halides, and a like calculation of neutral oxygen vacancies was 0.8 eV off; those tests had no larger supercell. None of our checks against measurement used the larger supercell that is used here, or its k-point."}, "notes": ["Where La has a partly filled d or f shell, its levels are less sure, since r²SCAN misplaces such a shell."], "caution": "Some of these results are doubtful; see the notes after them.", "values": {"host_band_gap_eV": 1.1, "stable_charges": [1, 0, -1], "further_charges_may_be_stable": true, "transition_levels": [{"charges": "+1/0", "above_valence_band_eV": 0.41, "below_conduction_band_eV": 0.69}, {"charges": "0/-1", "above_valence_band_eV": 0.53, "below_conduction_band_eV": 0.57}], "formation_energy_with_fermi_level_at_valence_band_top_eV": {"+1": 3.73, "0": 4.13, "-1": 4.66}, "formation_energy_with_fermi_level_in_mid_gap_eV": 4.11, "growth_for_these_energies": {"favours_the_defect": "most", "chemical_potentials_from_elements_at_0_K_eV": {"La": -2.29, "Si": 0.0}, "in_equilibrium_with": ["the phases into which the crystal would decompose, in its place", "elemental Ge", "elemental Si", "solid La₆Ge₁₁ from the Materials Project"]}, "unpaired_electrons": {"+1": 0, "0": 1, "-1": 0}}, "structure": {"cell": {"a": 5.545}, "sites": [["Ge", "4a", 0, 0, 0], ["Si", "4c", 0.25, 0.25, 0.25]], "relaxed_in": "r²SCAN", "starting_structure": "a calculated one from the Materials Project"}, "ground_state": {"method": "r²SCAN", "program": "our DFT code", "energy_above_hull_meV_per_atom": 13, "magnetic_order": "none"}, "notes_on_the_results": {"notes": ["Charges from +1 to −2 were calculated, in a supercell of 54 atoms whose images lie 11.8 Å apart. There, at one mean-value k-point, away from Γ, VASP relaxed 13 defect structures with PBEsol, and then, with r²SCAN, the best at each charge that the defect held. A relaxation stops, often at its first step in the second functional, once it is predicted to gain under 4 meV more in the first or 8 meV in the second, and that gain is counted. One that runs out of steps may have up to 50 meV left. The size correction (after Kumagai and Oba) uses a static permittivity of 13.0.", "Aligned by the mean electrostatic potential, HSE06's valence-band top lies 0.20 eV below r²SCAN's, and its conduction-band bottom 0.13 eV above r²SCAN's, whose gap is 0.78 eV with the supercell's settings. Unless it is said below, a deep level stays put while those edges move, so its depth changes by that edge's shift.", "With r²SCAN, VASP also relaxed the states that come within 1 eV of being stable in a larger supercell, of 256 atoms whose images lie 19.2 Å apart, and corrected them likewise. That changed their energies by +0.94 eV at +1, +0.61 eV at 0, +0.31 eV at −1 and +0.16 eV at −2. That cell is body-centred cubic, and its one k-point, the zone's corner P, at (¼, ¼, ¼), keeps the whole symmetry of a tetrahedral site. The first cell's k-point doesn't, and so it splits degenerate levels, and can lower a defect's energy and distort it falsely. So a distortion that is described here may be partly or wholly false. The results include those changes, while the structures and the energy of any state that wasn't run there are the first cell's. Counting from the valence-band top, the first cell alone gave (+1/0) at 0.73 eV; (0/−1) at 0.83 eV. A still larger cell might move (+1/0), (0/−1) and the formation energy by up to as much again, either way.", "The structure changes from the first supercell to the larger, by about 0.3 Å at a charge of 0 and 0.3 Å at a charge of −2. So the energy at such a charge is that of the new form, while any structure that is described for it is the first cell's, which a larger crystal may not have.", "In the larger supercell, at a charge of −2, a filled and an empty orbital of the same spin lie within 0.13 eV, and the atoms may have stopped short of a distortion that would split them further. So the energy at a charge of −2 turns on that, and isn't settled.", "At a charge of −1, it has 4 Ge at 2.79 to 2.98 Å and 2 Si at 3.12 to 3.20 Å, where Si had 4 Ge at 2.40 Å, and lies 1.2 Å off the site, and one Ge atom has moved 1.6 Å away from the defect's site, and two Ge have formed a bond of 2.77 Å. At a charge of 0, with one unpaired electron and 50% of the atoms' spin on two Ge and one La, it has 4 Ge at 2.79 to 2.96 Å and 2 Si at 3.22 Å, where Si had 4 Ge at 2.40 Å, and lies 1.1 Å off the site, and one Ge atom has moved 1.3 Å away from the defect's site, and two Ge have formed a bond of 2.77 Å. At a charge of +1, it has 4 Ge at 2.78 to 2.96 Å and 4 Si at 3.32 to 3.36 Å, where Si had 4 Ge at 2.40 Å, and lies 1.1 Å off the site, and 2 Ge atoms have moved 0.8 to 0.9 Å away from the defect's site.", "These energies put the crystal 13 meV per atom above its competing phases of other formulas, which is within the functional's error, so it is taken as level with them, which narrows the chemical potentials' range or fixes them.", "No figures are given for its capture of an electron at a charge of 0, since the atoms' relaxation between the two charges was calculated only in the first supercell, whose k-point can distort them falsely.", "These numbers aren't settled, and are only for information. With the Fermi level at the valence-band top, the formation energy came out at 6.16 eV at a charge of −2.", "The supercell's shape and volume were held, and the strain around this La reaches its images, so the formation energies may be too high or too low.", "The charge 0 is stable by only 0.06 eV, which is within this method's error, so it may not be stable at all. This La has no valence electron left to give once the defect's charge is −1, so at +1 the further holes are on the host's atoms. At a charge of +1 and 0 the larger supercell changed the energy by far more than is usual, which may come from the first cell's k-point or from a change of structure, so the energies and levels there are less sure. Only the nearest neighbours are listed, so longer bonds may be left out.", "Another form of this crystal is 5 meV per atom lower, so this one may be unstable to a distortion that this supercell can't hold.", "The remaining notes are on the crystal's structure and ground state.", "At its size, the gap in r²SCAN is typically 20 to 40% too narrow, by our tests, and can be under half the real one."]}, "run_times": {"this_property": ["Our DFT code, r²SCAN single point (2 atoms, 6×6×6 k-mesh): 2 s on 4 vCPUs (AMD EPYC 9R05).", "Our DFT code, HSE06 single point with band energies (2 atoms, 7×7×7 k-mesh, bands at 3 k-points): 6 s on 16 vCPUs (AMD EPYC).", "Our DFT code, r²SCAN single point with band energies (2 atoms, 432 k-points, bands at 4 k-points): 3 s on 4 vCPUs (Intel Xeon 6975P-C).", "Our DFT code, r²SCAN DFPT Γ-point phonons, permittivity and Born charges with their ground state (2 atoms, 7×7×7 k-mesh, 10×10×10 k-mesh for the density and further k-points of its own for the field's response): 12 s on 4 vCPUs (Intel Xeon 6975P-C).", "pydefect, finite-size charge corrections, 17 runs: 1 to 5 s each on 4 vCPUs (AMD EPYC), summing to 36 s.", "Its runs, timed or not, include those on the perfect crystal, and any on an element, but not those behind its hull of competing phases."]}}